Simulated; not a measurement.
{"formula": "InAl3N4", "space_group": "Cm", "property": "point defect", "of": {"defect": "Mg on In's site"}, "method": {"name": "DD-RSH-CAM supercell at one k-point, with the atoms held where r²SCAN left them after a search in PBEsol, and corrected for its size", "program": "VASP 6.6.1, with our DFT code for the band gap and the permittivities, and pydefect 0.10.1 for the correction", "known_error": "Four deep acceptors' levels were 0.4 to 1.2 eV deeper than measured."}, "notes": ["Charges from +1 to −1 were calculated, in a supercell of 72 atoms whose images lie 9.6 Å apart. There, at one mean-value k-point, away from Γ, VASP relaxed eight defect structures with PBEsol, and then, with r²SCAN, the best at each charge that the defect held. A relaxation stops, often at its first step in the second functional, once it is predicted to gain under 4 meV more in the first or 8 meV in the second, and that gain is counted. One that runs out of steps may have up to 50 meV left. The size correction (after Kumagai and Oba) uses a static permittivity of 8.7 to 9.7 by axis.", "VASP then ran DD-RSH-CAM on four of the defect's structures and on the perfect cell, with the atoms held. Those are the states that were stable in r²SCAN or might become so, and the hybrid hasn't tested any other charge. The valence-band top is the perfect cell's highest level, moved by r²SCAN's step from its k-point to the true top, and the gap of 4.1 eV is DD-RSH-CAM's by our DFT code. DD-RSH-CAM's share of exact exchange falls from 100% at short range to 21% at long range, which is the inverse of the crystal's electronic permittivity, and is half way between at 0.3 Å.", "Only the nearest neighbours are listed, so longer bonds may be left out.", "The remaining notes are on the crystal's structure and ground state.", "The gap in r²SCAN is typically 20 to 30% too narrow, by our tests."], "values": {"host_band_gap_eV": 4.09, "stable_charges": [0, -1], "further_charges_may_be_stable": true, "transition_levels": [{"charges": "0/-1", "above_valence_band_eV": 1.01, "below_conduction_band_eV": 3.08}]}, "structure": {"cell": {"a": 11.774, "b": 3.202, "c": 5.575, "beta": 117.84}, "sites": [["In", "2a", 0, 0, 0], ["Al", "2a", 0.2443, 0, 0.5813], ["Al", "2a", 0.4968, 0, 0.5036], ["Al", "2a", 0.7546, 0, 0.0932], ["N", "2a", 0.2037, 0, 0.2049], ["N", "2a", 0.4232, 0, 0.734], ["N", "2a", 0.6861, 0, 0.6944], ["N", "2a", 0.9375, 0, 0.2983]], "relaxed_in": "r²SCAN", "starting_structure": "an ordered model of a disordered alloy, made by putting other elements into a structure from the Materials Project or the Crystallography Open Database and relaxing it with the learned potential PET-OMat"}, "ground_state": {"method": "r²SCAN", "program": "our DFT code", "energy_above_hull_meV_per_atom": 85, "magnetic_order": "none"}, "repeats": [{"of": "the study of a defect in DD-RSH-CAM", "report": ["Our DFT code repeated one DD-RSH-CAM run for each charge that counts, on the structure that was picked from VASP's runs, with its own PAW files. Counting from the valence-band top, it has (0/−1) at 0.98 eV (1.01 eV). VASP's values are in brackets. The gap, the step from the supercell's k-point to the true valence-band top and the permittivity weren't repeated. Our DFT code's orbitals weren't examined, so VASP's runs decide which states count.", "VASP finds no donor level, and the states that our DFT code repeated give none."], "run_times": {"this_calculation": ["Our DFT code, DD-RSH-CAM single point, 4 runs (72 atoms, 1 k-point): from 87 s (charged cell) to 4.2 min (spin-polarised) on 16 vCPUs (AMD EPYC), summing to 8.8 min.", "pydefect, finite-size charge corrections, 2 runs: 2 s each on 4 vCPUs (Intel Xeon).", "Our DFT code, r²SCAN single point with band energies (8 atoms, 225 k-points, bands at 26 k-points): 8 s on 4 vCPUs (AMD EPYC).", "Together these used 2.4 vCPU-hours."]}}], "notes_on_the_results": {"notes": ["As the Fermi level rises through the gap, the defect's charge goes from 0 to −1. (0/−1) lies 1.01 eV above the valence-band top and 3.08 eV below the conduction-band bottom. No positive state was found to be stable in the gap (but no starting structure put a second hole into the first one's distortion).", "Counting from the valence-band top, the study from r²SCAN's energies, in HSE06's gap of 3.5 eV, has (0/−1) at 0.66 eV. That puts (0/−1) 2.84 eV below HSE06's conduction-band bottom. That study's energy at a charge of 0 isn't plain r²SCAN's, whose self-interaction tends to spread a carrier. The trapped hole's energy is taken from its orbital, as calculated in the same structure without that carrier.", "At a charge of −1, it has 4 N at 2.00 to 2.06 Å, where In had 4 N at 2.08 to 2.12 Å. At a charge of 0, with one unpaired electron and 87% of the atoms' spin on three N, it has 4 N at 2.03 Å, where In had 4 N at 2.08 to 2.12 Å.", "With self-interaction taken out, the study in r²SCAN traps a hole 0.66 eV from the valence-band top, at a charge of 0. Methods can differ by half an eV or more on such a carrier, even on one structure."]}, "run_times": {"this_property": ["Our DFT code, r²SCAN DFPT permittivity and Born charges with their ground state (8 atoms, 160 k-points, further k-points of its own for the field's response): 10 s on 16 vCPUs (AMD EPYC).", "Our DFT code, RPA@r²SCAN dielectric matrix at one q-point with its ground state (8 atoms, 6 k-points, 834 empty bands, 150 eV screening cutoff): 14 s on 4 vCPUs (AMD EPYC).", "Our DFT code, DD-RSH-CAM single point (8 atoms, 108 k-points): 23 s on 16 vCPUs (AMD EPYC).", "Our DFT code, DD-RSH-CAM's screened stand-in single point with band energies (8 atoms, 108 k-points, bands at 1 k-point): 37 s on 16 vCPUs (AMD EPYC).", "Our DFT code, r²SCAN single point (8 atoms, 96 k-points): 5 s on 4 vCPUs (AMD EPYC).", "Our DFT code, HSE06 single point with band energies (8 atoms, 108 k-points, bands at 1 k-point): 18 s on 16 vCPUs (AMD EPYC).", "Our DFT code, r²SCAN single point with band energies (8 atoms, 225 k-points, bands at 4 k-points): 6 s on 4 vCPUs (AMD EPYC).", "Our DFT code, r²SCAN DFPT Γ-point phonons, permittivity and Born charges with their ground state (8 atoms, 160 k-points, further k-points of its own for the field's response): 17 s on 16 vCPUs (AMD EPYC).", "pydefect, finite-size charge corrections, 15 runs: 2 to 3 s each on 4 vCPUs (Intel Xeon), summing to 31 s.", "Its runs, timed or not, include those on the perfect crystal, and the semilocal search for the defect's structures."]}}